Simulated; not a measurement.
{"formula": "Mo4O11", "space_group": "Pnma", "property": "surface energy and work function", "of": {"face": "(0 1 0)", "termination": "half a plane of O, with Mo4O4 at 1.38 Å beneath it as cut"}, "method": {"name": "r²SCAN on a slab", "program": "dft", "known_error": "In our r²SCAN tests, work functions were 0.2 eV too low on average and up to 0.7 (37 faces of 16 crystals), and five elements' mean surface energies within 21% of measurement; compounds' are untested."}, "notes": ["The surface stress is rough: in our test on one face of a metal, it went from 0.8 to 1.9 N/m with the mesh and the thickness.", "The cut leaves half of one plane on each side, and a face that ends in a whole plane can have very different values.", "The cut breaks 8.4 Mo–O (1.88 to 2.12 Å) bonds per nm², for the two new faces together.", "The slab's atoms weren't shaken in DFT, so any distortion that orders the orbitals at the face may have been missed. In our tests with a U on six faces whose ions have a choice of orbitals, shaking lowered two surface energies, by 12 and 23%.", "The slab is bare and stoichiometric. A learned potential (PET-OMat) chose its cut and starting positions, from which r²SCAN relaxed it, with its middle held. A reconstruction may have been missed, and no other thickness was tried."], "caution": "Some of these results are doubtful; see the notes after them.", "values": {"surface_energy_J_per_m2": 0.69, "work_function_eV": 5.97, "tensile_surface_stress_averaged_over_directions_N_per_m": 0.0, "outer_atoms_move_out_from_slab_middle_A": {"O": {"least": -0.21, "greatest": 0.2}}}, "structure": {"cell": {"a": 24.54, "b": 5.492, "c": 6.773}, "sites": [["Mo", "4c", 0.0287, 0.25, 0.1578], ["Mo", "4c", 0.1465, 0.25, 0.8041], ["Mo", "4c", 0.2946, 0.25, 0.6322], ["Mo", "4c", 0.4135, 0.25, 0.9801], ["O", "4a", 0, 0, 0], ["O", "4c", 0.0935, 0.25, 0.9835], ["O", "4c", 0.2235, 0.25, 0.678], ["O", "4c", 0.3357, 0.25, 0.8463], ["O", "4c", 0.4694, 0.25, 0.1573], ["O", "8d", 0.0632, 0.504, 0.3255], ["O", "8d", 0.1248, 0.0021, 0.6588], ["O", "8d", 0.1895, 0.0081, 0.9929]], "relaxed_in": "r²SCAN", "starting_structure": "a measured one from the Crystallography Open Database", "slab": {"atoms": 120, "thickness_A": 11.0, "surface_cell": {"a": 6.77, "b": 24.54, "gamma": 90.0}}}, "ground_state": {"method": "r²SCAN", "program": "dft", "energy_above_hull_meV_per_atom": 0, "magnetic_order": "none"}, "notes_on_the_results": {"notes": ["Relaxing moves O atoms by up to 1.1 Å, so the values are of a face that has rearranged, and may no longer end as it was cut.", "In r²SCAN+U (U = 2.7 eV on Mo) the crystal is a metal. Here it's relaxed and cut without the U, which our slabs keep only for closed shells, or for magnets with a clear gap. The slab's d or f electrons may still have settled in other orbitals than the crystal's, which isn't checked directly.", "The remaining notes are on the crystal's structure and ground state.", "The ground state's Fermi level lies about 0.9 eV above a gap of about 1.3 eV, with 8 electrons between them for every 60 atoms."]}, "run_times": {"this_property": ["The learned potential PET-OMat, first guess at the structure, which DFT may not use (60 atoms): 19 s on 4 vCPUs (AMD EPYC).", "The learned potential PET-OMat, screening and relaxations of candidate slabs, 6 runs: from 8 s (at most 112 atoms) to 30 min (at most 200 atoms, 11 faces) on 16 vCPUs (Intel Xeon), summing to 48 min.", "r²SCAN relaxation in a fixed cell, 3 runs (cell with vacuum): from 2.7 min (60 atoms, 42 k-points, 9 steps) to 15 min (180 atoms, 10 k-points, 8 steps) on 16 vCPUs (AMD EPYC), summing to 24 min.", "r²SCAN single point, 6 runs: from 77 s (60 atoms, 240 k-points) to 7.5 min (180 atoms, 21 k-points, cell with vacuum) on 16 vCPUs (AMD EPYC), summing to 17 min.", "Together these used 24 vCPU-hours.", "These runs were for 3 cuts of its faces together."]}}